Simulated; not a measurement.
{"formula": "KTl2LuF6", "space_group": "I4/m", "property": "spin–orbit splittings at the band edges", "method": {"name": "r²SCAN with spin–orbit coupling", "program": "dft", "known_error": "In our tests on 11 semiconductors with no atom heavier than tellurium, r²SCAN's split-off energies were typically 5% under the measured ones (in Carrier and Wei, arXiv:cond-mat/0403409), while its gaps are usually too narrow, and its spin splittings have had only one test against measurement (Sakano et al., arXiv:1205.3005)."}, "notes": ["The bands, and so the gap, were made self-consistent with spin–orbit coupling, with no atom moved.", "The crystal has an inversion, which with time reversal keeps every level twofold, so no band's spins are split.", "r²SCAN puts lutetium's filled 4f level too high, so it may form the valence top here or mix into it, where a real crystal's doesn't.", "Coordinates of k are in the reciprocal axes of the conventional cell.", "The remaining notes are on the crystal's structure and ground state.", "Without spin–orbit coupling, the gap in r²SCAN of a halide of Tl or Pb is typically about 10% too narrow.", "With spin–orbit coupling a gap in r²SCAN is usually too narrow, so it needn't be nearer the real one than the gap without."], "structure": {"cell": {"a": 6.369, "c": 9.358}, "sites": [["K", "2a", 0, 0, 0], ["Tl", "4d", 0, 0.5, 0.25], ["Lu", "2b", 0, 0, 0.5], ["F", "4e", 0, 0, 0.2724], ["F", "8h", 0.1993, 0.3529, 0]], "relaxed_in": "r²SCAN", "starting_structure": "a calculated one, made by putting other elements into a structure from the Materials Project or the Crystallography Open Database and relaxing it with the learned potential PET-OMat"}, "values": {"r²SCAN_gap_without_the_coupling_eV": 4.4, "r²SCAN_gap_with_the_coupling_eV": 3.75, "valence_top_at": "zone-boundary point k = (0, 0, 1)", "conduction_bottom_at": "zone-boundary point k = (0.5, 0.5, 0)", "valence_spin_splitting_meV": 0, "valence_spin_splitting_coefficient_α_eV_Å": 0, "conduction_spin_splitting_meV": 0, "conduction_spin_splitting_coefficient_α_eV_Å": 0}, "ground_state": {"method": "r²SCAN", "program": "dft", "energy_above_hull_meV_per_atom": 37, "magnetic_order": "none"}, "notes_on_the_results": {"notes": ["Without the coupling, neither edge is a threefold level that lies clear of the other bands, so no split-off energy is given."]}, "run_times": {"this_property": ["r²SCAN+SOC single point with band energies (10 atoms, 4×4×4 k-mesh, with a search for the band edges over many further k-points): 6 s on 16 vCPUs (AMD EPYC)."]}}